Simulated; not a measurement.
{"series": "Co on Zn's site in different crystals, at a charge of 0, as a scatterer of heat", "what_changes": "the host, in order of its own conductivity", "about": "These values are gathered from the members' own records, and the series may have further members that aren't given here. A pair of members is compared in the methods that have both. The methods disagree on it if two put it in opposite orders, each by more than any stated margin, and it's otherwise too close to tell if one is within that margin. Signs are counted likewise. A percentage is null where the mean size is within the margin. Agreement between methods doesn't show that they're right.", "quantities": [{"quantity": "the thermal resistivity that 1e20 defects per cm³ add at 300 K, in m K/kW", "methods_and_checks": ["Each value is from VASP's force constants in that method, our T-matrix for one defect, and phono3py's Boltzmann equation, with our own sum over the three lowest branches. HSE06 and PBEsol take part of their force constants from r²SCAN, so the three aren't independent. Scattering by free carriers is left out, and for dopants that give them the measured added resistivity is typically four times r²SCAN's. For other impurities r²SCAN's is typically off by a factor of 1.6, either way. Both missed our pass mark of 1.5. Defects nearly always lower the conductivity, so the tally of signs says little here."], "members": [{"member": "ordered InGaZnO4", "r²SCAN": 0.367, "HSE06": 0.302, "PBEsol": 0.568}, {"member": "ZnO", "r²SCAN": 0.198, "HSE06": 0.121, "PBEsol": 0.752}], "agreement": {"all methods": {"on_each_member's_sign": {"agree": 2, "disagree": 0}, "on_each_pair's_order": {"agree": 0, "disagree": 1}}, "HSE06 against r²SCAN": {"on_each_member's_sign": {"agree": 2, "disagree": 0}, "on_each_pair's_order": {"agree": 1, "disagree": 0}, "mean_difference": -0.071, "mean_absolute_difference_as_percent_of_the_mean_size": 25.1, "mean_absolute_difference_in_changes_between_members_as_percent_of_their_mean_size": 7.1}, "PBEsol against r²SCAN": {"on_each_member's_sign": {"agree": 2, "disagree": 0}, "on_each_pair's_order": {"agree": 0, "disagree": 1}, "mean_difference": 0.378, "mean_absolute_difference_as_percent_of_the_mean_size": 133.6, "mean_absolute_difference_in_changes_between_members_as_percent_of_their_mean_size": 208.9}}}, {"quantity": "the fall in the conductivity, as a mean over directions, at 300 K with 1e20 defects per cm³, in per cent", "methods_and_checks": ["Each value is from VASP's force constants in that method, our T-matrix for one defect, and phono3py's Boltzmann equation, with our own sum over the three lowest branches. HSE06 and PBEsol take part of their force constants from r²SCAN, so the three aren't independent. Scattering by free carriers is left out, and for dopants that give them the measured added resistivity is typically four times r²SCAN's. For other impurities r²SCAN's is typically off by a factor of 1.6, either way. Both missed our pass mark of 1.5. Defects nearly always lower the conductivity, so the tally of signs says little here."], "members": [{"member": "ordered InGaZnO4", "r²SCAN": 0.9, "HSE06": 0.8, "PBEsol": 1.3}, {"member": "ZnO", "r²SCAN": 0.9, "HSE06": 0.6, "PBEsol": 3.2}], "agreement": {"margin": 1.0, "all methods": {"on_each_member's_sign": {"agree": 0, "disagree": 0, "too_close_to_tell": 2}, "on_each_pair's_order": {"agree": 0, "disagree": 0, "too_close_to_tell": 1}}, "HSE06 against r²SCAN": {"on_each_member's_sign": {"agree": 0, "disagree": 0, "too_close_to_tell": 2}, "on_each_pair's_order": {"agree": 0, "disagree": 0, "too_close_to_tell": 1}, "mean_difference": -0.2, "mean_absolute_difference_as_percent_of_the_mean_size": null, "mean_absolute_difference_in_changes_between_members_as_percent_of_their_mean_size": null}, "PBEsol against r²SCAN": {"on_each_member's_sign": {"agree": 0, "disagree": 0, "too_close_to_tell": 2}, "on_each_pair's_order": {"agree": 0, "disagree": 0, "too_close_to_tell": 1}, "mean_difference": 1.35, "mean_absolute_difference_as_percent_of_the_mean_size": null, "mean_absolute_difference_in_changes_between_members_as_percent_of_their_mean_size": null}}}, {"quantity": "the guest's mean stiffness against being moved alone, as a change in per cent from that of the atom that it replaces", "methods_and_checks": ["Each value is from VASP's force constants in that method, our T-matrix for one defect, and phono3py's Boltzmann equation, with our own sum over the three lowest branches. HSE06 and PBEsol take part of their force constants from r²SCAN, so the three aren't independent. Scattering by free carriers is left out, and for dopants that give them the measured added resistivity is typically four times r²SCAN's. For other impurities r²SCAN's is typically off by a factor of 1.6, either way. Both missed our pass mark of 1.5."], "members": [{"member": "ordered InGaZnO4", "r²SCAN": 9.0, "HSE06": 11.0, "PBEsol": 7.0}, {"member": "ZnO", "r²SCAN": 1.0, "HSE06": 8.0, "PBEsol": 0.0}], "agreement": {"margin": 2.0, "all methods": {"on_each_member's_sign": {"agree": 1, "disagree": 0, "too_close_to_tell": 1}, "on_each_pair's_order": {"agree": 1, "disagree": 0}}, "HSE06 against r²SCAN": {"on_each_member's_sign": {"agree": 1, "disagree": 0, "too_close_to_tell": 1}, "on_each_pair's_order": {"agree": 1, "disagree": 0}, "mean_difference": 4.5, "mean_absolute_difference_as_percent_of_the_mean_size": 90.0, "mean_absolute_difference_in_changes_between_members_as_percent_of_their_mean_size": 62.5}, "PBEsol against r²SCAN": {"on_each_member's_sign": {"agree": 1, "disagree": 0, "too_close_to_tell": 1}, "on_each_pair's_order": {"agree": 1, "disagree": 0}, "mean_difference": -1.5, "mean_absolute_difference_as_percent_of_the_mean_size": 30.0, "mean_absolute_difference_in_changes_between_members_as_percent_of_their_mean_size": 12.5}}}]}